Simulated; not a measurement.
{"formula": "Ba6Y2W3O18", "space_group": "R-3m", "property": "refractive index and optical absorption", "method": {"name": "r²SCAN by independent particles, moved to HSE06's gap, without excitons, local fields, phonons or spin–orbit coupling", "program": "dft", "known_error": "In our tests on 54 crystals with direct gaps over 1.2 eV, it missed the refractive index measured below the gap by 3% on average, while Abbe numbers were about a quarter too high, and absorption near the edge was often only half the measured."}, "notes": ["If p, d or f levels of W form a band edge, spin–orbit coupling mixes them, which can brighten a weak or forbidden transition, though not one that parity forbids.", "The onsets share the error of HSE06's gap. In our tests on 35 oxides of early transition metals to which it gave over 4 eV, HSE06's gap was always wider than the measured one, mostly an edge of absorption, by 1.0 eV on average.", "Coordinates of k are in the reciprocal axes of the conventional cell.", "The remaining notes are on the crystal's structure and ground state.", "In a wide-gap oxide of Ti, V, Nb, Ta, Mo or W, the gap in r²SCAN is typically 0 to 15% below the measured edge of absorption, by our tests."], "caution": "Some of these results are doubtful; see the notes after them.", "structure": {"cell": {"a": 5.894, "c": 42.906}, "sites": [["Ba", "6c", 0, 0, 0.0884], ["Ba", "6c", 0, 0, 0.1872], ["Ba", "6c", 0, 0, 0.3639], ["Y", "6c", 0, 0, 0.2752], ["W", "3a", 0, 0, 0], ["W", "6c", 0, 0, 0.4491], ["O", "18h", 0.1531, 0.8469, 0.4186], ["O", "18h", 0.1546, 0.8454, 0.9743], ["O", "18h", 0.1579, 0.8421, 0.5302]], "relaxed_in": "r²SCAN", "starting_structure": "a guess, made by putting other elements into another crystal's structure, and relaxing or resizing it with learned potentials"}, "values": {"refractive_index_at_long_wavelengths": 2.08, "electronic_permittivity": 4.32, "refractive_index_at_589_nm": 2.13, "refractive_index_at_589_nm_by_polarisation": {"across c": 2.15, "along c": 2.1}, "birefringence_at_long_wavelengths": 0.044, "birefringence_at_589_nm": 0.048, "abbe_number": 29, "onset_of_direct_absorption_at_1_per_μm_eV": 4.4, "onset_above_band_gap_eV": 0.29, "onset_of_direct_absorption_at_10_per_μm_eV": 4.81, "direct_absorption_at_589_nm_per_μm": 0, "efficiency_of_an_ideal_solar_cell_0.5_μm_thick_by_direct_absorption_percent": 0.0}, "ground_state": {"method": "r²SCAN", "program": "dft", "energy_above_hull_meV_per_atom": 0, "magnetic_order": "none"}, "notes_on_the_results": {"notes": ["Every transition is moved up by 0.97 eV, which makes the least direct gap 4.17 eV, as in HSE06. The band gap in HSE06 is 4.11 eV, and without phonons nothing is absorbed between the two.", "The transition across r²SCAN's least direct gap, at the zone-boundary point k = (0.5, 0, 0.5), is forbidden or nearly so: its Kane energy 2|p|²/m is under 0.01 eV. The first transition at that point whose mean Kane energy is 1 eV or more lies 1.57 eV higher.", "The polarisations' onsets lie close together: their spread, from where one reaches 1 per μm to where all do, is 0.01 eV.", "Up to 11 eV, the mean ε₂, smoothed, has peaks of 7.4 at 6.3 eV and 5.0 at 9.9 eV.", "Spin–orbit coupling, which is left out, narrows the least direct gap by 0.08 eV, and may move the onsets by as much."]}, "run_times": {"this_property": ["HSE06 single point with band energies (29 atoms, 16 k-points, bands at 2 k-points): 38 s on 16 vCPUs (AMD EPYC).", "r²SCAN single point with independent-particle optics, 2 runs (29 atoms, 49 k-points): 36 s (1 k-point for the optics, 102 empty bands) and 15 min (146 empty bands) on 4 vCPUs (AMD EPYC).", "Together these used 72 vCPU-minutes."]}}